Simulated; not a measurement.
{"formula": "Au2SiSb", "space_group": "R-3m", "property": "plasma frequency and Fermi velocity", "method": {"name": "r²SCAN", "program": "The DFT code and BoltzTraP2 26.3.1", "known_error": "In our tests on 28 metals, its plasma frequencies missed the measured ones by 13% in the median and were mostly too high, most of all in the magnets Fe and FeSn, at 1.7 and 2.6 times the measured."}, "notes": ["BoltzTraP2 interpolated the bands from 663 irreducible k-points. The sums over the Fermi surface are at 300 K, without spin–orbit coupling. The plasma frequency is Drude's, unscreened. All electrons are taken to have one mean free path λ, which isn't calculated. Correlations that make electrons heavier are left out."], "structure": {"cell": {"a": 3.888, "c": 18.476}, "sites": [["Au", "6c", 0, 0, 0.2646], ["Si", "3a", 0, 0, 0], ["Sb", "3b", 0, 0, 0.5]], "relaxed_in": "r²SCAN", "starting_structure": "a calculated one from the Alexandria database"}, "values": {"plasma_frequency_eV": 8.49, "rms_fermi_velocity_1e5_m_per_s": 12.4, "resistivity_times_mean_free_path_1e-16_ohm_m2": 8.71, "lowest_plasma_frequency_eV": 7.73, "highest_plasma_frequency_eV": 8.85, "resistivity_times_mean_free_path_along_best_axis_1e-16_ohm_m2": 8.11, "resistivity_times_mean_free_path_along_worst_axis_1e-16_ohm_m2": 10.2}, "ground_state": {"method": "r²SCAN", "program": "dft", "energy_above_hull_meV_per_atom": 119, "magnetic_order": "none"}, "notes_on_the_results": {"notes": ["The plasma frequency is 8.85 eV in the ab plane and 7.73 along c, with a root mean square of 8.49. On their own k-mesh, these sums have 0.36 states per eV and atom at the Fermi level.", "The resistivity times λ is 8.11 × 10⁻¹⁶ Ω m² in the ab plane and 10.2 along c, with a harmonic mean of 8.71."]}, "run_times": {"this_property": ["r²SCAN single point with band energies, 5 runs (4 atoms, 500 k-points): from 11 s (bands at 290 k-points) to 17 s (bands at 320 k-points) on 4 vCPUs (Intel Xeon), summing to 76 s.", "BoltzTraP2, band interpolation and Boltzmann transport, 3 runs (4 atoms, 4 bands): from 8 s (98 irreducible k-points) to 10 s (663 irreducible k-points) on 4 vCPUs (AMD EPYC), summing to 28 s.", "Together these used 6.9 vCPU-minutes."]}}